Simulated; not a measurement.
{"formula": "Bi2In4S9", "space_group": "P-3c1", "property": "electric field gradients and quadrupole couplings", "method": {"name": "r²SCAN", "program": "dft", "known_error": "In our tests on 74 crystals, 83 quadrupole couplings of various elements lay typically 10% from the measured ones, and within 25% four times in five, though small ones can be far off."}, "notes": ["The gradients are for atoms at rest. Vzz is the tensor's principal value of largest size. A coupling is the size of eQVzz/h, for the isotope's tabulated quadrupole moment Q (Stone, IAEA, INDC(NDS)-0833, 2021, and for Bi arXiv:2503.19488). A site's number counts its element's sites in the structure's order. The gradients are calculated with harder PAW data than usual, which can change the gradients at elements other than Bi by about a tenth.", "Spin–orbit coupling is left out, which can move the gradients at and beside Bi and In. In our tests it moved some heavy elements' by next to nothing, and Bi's in Bi₂Se₃ by over half.", "The remaining notes are on the crystal's structure and ground state.", "Without spin–orbit coupling, the gap in r²SCAN of a compound of Pb, Bi or Po can be far wider than the real one, as it is in PbTe and Bi₂Te₃.", "With spin–orbit coupling a gap in r²SCAN is usually too narrow, so it needn't be nearer the real one than the gap without."], "caution": "The crystal's structure or ground state is in some doubt; see the notes after the results.", "structure": {"cell": {"a": 6.765, "c": 18.208}, "sites": [["Bi", "4c", 0, 0, 0.146], ["In", "4d", "1/3", "2/3", 0.0199], ["In", "4d", "1/3", "2/3", 0.3154], ["S", "6f", 0.32, 0, 0.25], ["S", "12g", 0.0343, 0.3829, 0.919]], "relaxed_in": "r²SCAN", "starting_structure": "a calculated one from the Alexandria database"}, "values": {"sites": {"Bi": {"Vzz_1e21_V_per_m2": 3.91, "asymmetry": 0.0, "Vzz_axis": "along c", "isotope": "209Bi", "quadrupole_coupling_size_MHz": 39.9, "highest_NQR_line_MHz": 6.65}, "In1": {"Vzz_1e21_V_per_m2": 2.24, "asymmetry": 0.0, "isotope": "115In", "quadrupole_coupling_size_MHz": 41.9, "highest_NQR_line_MHz": 6.98}, "In2": {"Vzz_1e21_V_per_m2": 1.76, "asymmetry": 0.0, "isotope": "115In", "quadrupole_coupling_size_MHz": 32.8, "highest_NQR_line_MHz": 5.47}, "S1": {"Vzz_1e21_V_per_m2": -8.15, "asymmetry": 0.48, "isotope": "33S", "quadrupole_coupling_size_MHz": 13.7, "highest_NQR_line_MHz": 7.09}, "S2": {"Vzz_1e21_V_per_m2": -4.85, "asymmetry": 0.72, "isotope": "33S", "quadrupole_coupling_size_MHz": 8.13, "highest_NQR_line_MHz": 4.4}}}, "ground_state": {"method": "r²SCAN", "program": "dft", "energy_above_hull_meV_per_atom": 54, "magnetic_order": "none"}, "notes_on_the_results": {"notes": ["By Löwdin's projections, Bi's p orbital along the axis of Vzz holds 0.70 electrons, and the two across it 0.70 each on average. These counts move charge from anions to cations, so they compare only between sites with like neighbours, and to about 0.03 electron. In our tests an imbalance of under 0.2 electron followed the gradient poorly.", "The remaining notes are on the crystal's structure and ground state.", "Another structure of this formula, a measured one (COD 2107395) in space group P2_1/m, lies 48 meV per atom below the crystal.", "The ground state's band edges weren't searched for again with spin–orbit coupling, so its gap with that may be too wide."]}, "run_times": {"this_property": ["r²SCAN single point with electric field gradients (30 atoms, 72 k-points, 800 eV cutoff): 28 s on 16 vCPUs (AMD EPYC).", "r²SCAN single point (30 atoms, 72 k-points): 30 s on 16 vCPUs (AMD EPYC).", "Together these used 15 vCPU-minutes."]}}